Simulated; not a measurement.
{"formula": "CoRh2Ir8", "space_group": "C2/m", "property": "magnetic moments under pressure", "method": {"name": "r²SCAN, from cells of slightly less and more volume with the shape and atoms relaxed, at 0 K", "program": "dft", "known_error": "In our tests of r²SCAN on three strongly magnetic metals, the net moment's fall with pressure was within 12% of the measured one in two of them, but three times too small in YFe₂, and in 29 crystals whose d ln m/d ln V was 1 or more, another meta-GGA found no magnetic order in half, and typically differed by a factor of two in the rest."}, "notes": ["The values leave out spin–orbit coupling.", "The remaining notes are on the crystal's structure and ground state.", "r²SCAN puts the magnetic metals Cr, Fe and Co too low in energy beside many of their compounds, so one that has been made can seem unstable, most of all where that element is among its competing phases.", "r²SCAN can give a metal moments that are too large, or that the real one lacks, and can choose the wrong order."], "structure": {"cell": {"a": 13.746, "b": 3.814, "c": 6.027, "beta": 105.22}, "sites": [["Co", "2a", 0, 0, 0], ["Rh", "4i", 0.2721, 0, 0.3611], ["Ir", "4i", 0.0902, 0, 0.4543], ["Ir", "4i", 0.1801, 0, 0.9068], ["Ir", "4i", 0.3648, 0, 0.8204], ["Ir", "4i", 0.4559, 0, 0.2693]], "relaxed_in": "r²SCAN", "starting_structure": "a calculated one from the Alexandria database"}, "values": {"log_moment_slope_with_log_volume": 1.54, "hydrostatic_bulk_modulus_GPa": 338}, "ground_state": {"method": "r²SCAN", "program": "dft", "energy_above_hull_meV_per_atom": 14, "magnetic_order": "antiferromagnetic"}, "notes_on_the_results": {"notes": ["With 2% less and more volume (steps of 0.02 in ln V), and the shape and atoms relaxed, in the same magnetic order, the pressure changes by +7.11 and −6.43 GPa, which is a bulk modulus of 338 GPa. Each 1% of volume changes a by 0.33%, b by 0.33% and c by 0.34%, and the angles too.", "The integral of the spin density's size, which is 0.29 μB per atom, changes by −3.24% when squeezed and by +2.93% when stretched, so d ln m/d ln V is 1.54."]}, "run_times": {"this_property": ["r²SCAN relaxation in a fixed cell, 7 runs (22 atoms, 320 k-points, spin-polarised): from 83 s (1 step) to 2.6 min (2 steps) on 16 vCPUs (Intel Xeon), summing to 14 min."]}}